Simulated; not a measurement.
{"formula": "CdBeS2", "space_group": "Pna2_1", "property": "point defect", "of": {"defect": "interstitial H"}, "method": {"name": "HSE06 supercell at one k-point, with the atoms held where r²SCAN left them after a search in PBEsol, and corrected for its size", "program": "VASP 6.6.1, with our DFT code for the band gap and the permittivities, and pydefect 0.10.1 for the correction", "known_error": "Hydrogen's levels were 0.09 eV from measured ones on average in eight semiconductors, though in wide gaps it came out deep where a shallow state is also seen."}, "notes": ["Charges from +1 to −1 were calculated, in a supercell of 64 atoms whose images lie 11.8 Å apart. There, at one mean-value k-point, away from Γ, VASP relaxed twelve defect structures with PBEsol, and then, with r²SCAN, the best at each charge that the defect held. A relaxation stops, often at its first step in the second functional, once it is predicted to gain under 4 meV more in the first or 8 meV in the second, and that gain is counted. One that runs out of steps may have up to 50 meV left. The size correction (after Kumagai and Oba) uses a static permittivity of 8.5 to 9.1 by axis.", "Only its likeliest places were calculated, so a lower one may have been missed. Only the nearest neighbours are listed, so longer bonds may be left out.", "The remaining notes are on the crystal's structure and ground state.", "The gap in r²SCAN is typically 20 to 30% too narrow, by our tests."], "caution": "Some of these results are doubtful; see the notes after them.", "values": {"host_band_gap_eV": 3.6, "stable_charges": [1, -1], "transition_levels": [{"charges": "+1/-1", "above_valence_band_eV": 2.25, "below_conduction_band_eV": 1.34}]}, "structure": {"cell": {"a": 6.443, "b": 7.657, "c": 6.196}, "sites": [["Cd", "4a", 0.0892, 0.1223, 0], ["Be", "4a", 0.0707, 0.6257, 0.0008], ["S", "4a", 0.0502, 0.596, 0.6592], ["S", "4a", 0.1111, 0.1543, 0.5927]], "relaxed_in": "r²SCAN", "starting_structure": "a calculated one from the Alexandria database"}, "ground_state": {"method": "r²SCAN", "program": "our DFT code", "energy_above_hull_meV_per_atom": 31, "magnetic_order": "none"}, "notes_on_the_results": {"notes": ["VASP then ran HSE06 on four of the defect's structures and on the perfect cell, with the atoms held. Those are the states that were stable in r²SCAN or might become so, and the hybrid hasn't tested any other charge. The valence-band top is the perfect cell's highest level, moved by r²SCAN's step from its k-point to the true top, and the gap of 3.6 eV is HSE06's by our DFT code.", "As the Fermi level rises through the gap, the defect's charge goes from +1 to −1. (+1/−1) lies 2.25 eV above the valence-band top and 1.34 eV below the conduction-band bottom. It takes more than one electron at once (negative U), and there the charge 0 lies 0.65 eV higher.", "Counting from the valence-band top, the study from r²SCAN's energies, in the same gap, has (+1/−1) at 2.20 eV.", "At a charge of +1, it has 1 S at 1.35 Å, and one Cd atom has moved 0.8 Å away from it. At a charge of −1, it has 1 Be at 1.41 Å and 1 Cd at 2.06 Å, and one Be atom has moved 1.0 Å towards it.", "HSE06 often makes so wide a gap too narrow, by a few tenths of an eV or, in the widest, by over 2 eV, so levels may lie further from one edge or both than is given, and one just inside the true gap may be missed."]}, "run_times": {"this_property": ["Our DFT code, r²SCAN single point (16 atoms, 36 k-points): 12 s on 4 vCPUs (AMD EPYC).", "Our DFT code, HSE06 single point (16 atoms, 3×3×3 k-mesh): 41 s on 16 vCPUs (AMD EPYC).", "Our DFT code, r²SCAN single point with band energies (16 atoms, 64 k-points, bands at 4 k-points): 17 s on 4 vCPUs (AMD EPYC).", "Our DFT code, r²SCAN DFPT Γ-point phonons, permittivity and Born charges with their ground state (16 atoms, 36 k-points, further k-points of its own for the field's response): 2.8 min on 4 vCPUs (Intel Xeon 6975P-C).", "pydefect, finite-size charge corrections, 19 runs: 1 to 3 s each on 4 vCPUs, summing to 39 s.", "Its runs, timed or not, include those on the perfect crystal, and the semilocal search for the defect's structures."]}}